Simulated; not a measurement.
{"formula": "Ag3CuS2", "space_group": "I4_1/amd", "property": "the band gap as a Kohn–Sham gap plus an explicit derivative discontinuity", "method": {"name": "the GLLB-SC potential, starting from the crystal as relaxed in r²SCAN", "program": "GPAW 26.7.0", "run_in": "GLLB-SC", "in_general": "Kuisma and colleagues' potential (2010) models exact exchange, and jumps when an electron is added. It runs self-consistently on the ground state's structure, in any antiferromagnetic order, without spin–orbit coupling. Against measured gaps (Tran and Blaha's list, 2017), at measured cells, ours err by 0.35 eV without bias for 29 common s–p semiconductors. They average 0.8 eV too high for 19 wide-gap insulators, and 0.9 too low for four copper(I) compounds. GPAW gives the levels and the discontinuity, and our own scripts find the band edges. Any check in JDFTx uses pseudopotentials from an atomic solver of our own, since it can't read GPAW's files."}, "values": {"band_gap_in_GLLB-SC_in_eV": 0.43, "excess_of_the_least_direct_gap_over_the_band_gap_in_GLLB-SC_in_eV": 0}, "structure": {"origin_choice": 2, "cell": {"a": 8.537, "c": 12.064}, "sites": [["Ag", "8c", 0, 0, 0], ["Ag", "16g", 0.3153, 0.5653, 0.875], ["Cu", "8e", 0, 0.25, 0.2245], ["S", "16h", 0, -0.0023, 0.2131]], "relaxed_in": "r²SCAN", "starting_structure": "a measured one from the Crystallography Open Database"}, "notes_on_the_results": {"notes": ["Band gap in GLLB-SC, by GPAW, on the structure that r²SCAN gave: 0.43 eV, direct, at Γ.", "The Kohn–Sham levels lie 0.31 eV apart, and the derivative discontinuity raises the empty ones by 0.13 eV.", "Band gap in r²SCAN itself, by our DFT code in the ground state: 0.47 eV, direct, at Γ."]}, "run_times": {"this_calculation": ["GPAW, GLLB-SC ground state and band-edge search (24 atoms, 75 k-points): 16 min on 16 vCPUs (AMD EPYC)."]}}